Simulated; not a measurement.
{"formula": "Ag3PS4", "space_group": "Pmn2_1", "property": "point defect", "of": {"defect": "Li on Ag's site", "site": ["Ag", "2a", 0, 0.1469, 0]}, "method": {"name": "r²SCAN supercell at one k-point, searched from several starting structures in PBEsol, corrected for its size, and set against HSE06's band edges", "program": "VASP 6.6.1, with our DFT code for the band edges and the permittivity, and pydefect 0.10.1 for the correction", "known_error": "This sort of defect wasn't checked systematically, but donors' levels deeper than 0.1 eV were 0.4 eV from measured ones on average, and anion vacancies' 0.6 eV; formation energies were 0.5 eV off for Schottky and Frenkel pairs, nearly all in halides, and a like calculation of neutral oxygen vacancies was 0.8 eV off."}, "notes": ["An electron that might trap itself beside it wasn't sought. Places off the site weren't searched at a charge of 0, and so small an ion may lie lower at one. Only the nearest neighbours are listed, so longer bonds may be left out.", "The remaining notes are on the crystal's structure and ground state.", "r²SCAN puts Cu's and Ag's filled d levels too high, so such a compound's gap is typically 0.6 to 1.1 eV too narrow, and can close."], "caution": "Some of these results are doubtful; see the notes after them.", "structure": {"cell": {"a": 7.64, "b": 6.902, "c": 6.518}, "sites": [["Ag", "2a", 0, 0.1469, 0], ["Ag", "4b", 0.2245, 0.3006, 0.4476], ["P", "2a", 0, 0.806, 0.4711], ["S", "2a", 0, 0.0776, 0.6022], ["S", "2a", 0, 0.8084, 0.157], ["S", "4b", 0.2202, 0.6577, 0.5694]], "relaxed_in": "r²SCAN", "starting_structure": "a measured one from the Crystallography Open Database"}, "values": {"stable_charges": null, "transition_levels": null, "formation_energy_with_fermi_level_at_valence_band_top_eV": null, "formation_energy_with_fermi_level_in_mid_gap_eV": null}, "ground_state": {"method": "r²SCAN", "program": "our DFT code", "energy_above_hull_meV_per_atom": 0, "magnetic_order": "none"}, "notes_on_the_results": {"notes": ["Charges from +2 to −2 were calculated, in a supercell of 48 atoms whose images lie 9.5 Å apart. There, at one mean-value k-point, away from Γ, VASP relaxed 16 defect structures with PBEsol, and then, with r²SCAN, the best at each charge that the defect held. A relaxation stops, often at its first step in the second functional, once it is predicted to gain under 4 meV more in the first or 8 meV in the second, and that gain is counted. One that runs out of steps may have up to 50 meV left. The size correction (after Kumagai and Oba) uses a static permittivity of 8.8 to 9.7 by axis. Of two sites it is on the one that is lowest at a charge of 0, by 0.01 eV in PBEsol. Its other charges were started only there, and on another site its levels may differ.", "The band edges are HSE06's, by our DFT code, 2.2 eV apart. Aligned by the mean electrostatic potential, HSE06's valence-band top lies 0.50 eV below r²SCAN's, and its conduction-band bottom 0.24 eV above r²SCAN's, whose gap is 1.51 eV with the supercell's settings. Unless it is said below, a deep level stays put while those edges move, so its depth changes by that edge's shift.", "The defect's levels aren't settled, since at a charge of −2 the whole cell rearranged. Started from the same rearrangement, the perfect supercell gains nothing that matters in PBEsol, so the rearrangement is the defect's own, and reaches too far for this cell.", "The study goes on without counting those runs of the defect, so none of the numbers below is settled. That leaves no calculated state at a charge of −2, though one there may be stable. It may lie far lower, so any formation energy below may be far too high, and any charge beyond those that were calculated is a guess. The states that are counted give no level in the gap.", "At a charge of 0, it has 4 S at 2.46 to 2.61 Å, where Ag had 4 S at 2.55 to 2.64 Å.", "Formation energy, not settled: 0.07 eV with the Fermi level in mid-gap (0.07 eV at the valence-band top and 0.07 eV at the conduction-band bottom), under the conditions of growth that favour the defect most, with chemical potentials, counted from the elements at 0 K, of −2.20 eV for Li and 0.00 eV for Ag, in equilibrium with solid Li₂AgPS₄ (structure by analogy).", "At a charge of −2 at least one starting structure didn't settle, or rearranged the whole cell, and is left out.", "These further numbers aren't settled. A state at a charge of −2 isn't counted, since the whole cell rearranged. If it is counted, then by r²SCAN's own states, at 0, −1 and −2, (0/−2) lies 0.15 eV below the conduction-band bottom."]}, "run_times": {"this_property": ["Our DFT code, r²SCAN single point (16 atoms, 36 k-points): 15 s on 4 vCPUs (AMD EPYC).", "Our DFT code, HSE06 single point (16 atoms, 36 k-points): 75 s on 16 vCPUs (AMD EPYC).", "Our DFT code, r²SCAN single point with band energies (16 atoms, 54 k-points, bands at 4 k-points): 18 s on 4 vCPUs (AMD EPYC).", "Our DFT code, r²SCAN DFPT Γ-point phonons, permittivity and Born charges with their ground state (16 atoms, 48 k-points, further k-points of its own for the field's response): 1.9 min on 16 vCPUs (AMD EPYC).", "pydefect, finite-size charge corrections, 16 runs: 2 to 3 s each on 4 vCPUs (Intel Xeon), summing to 33 s.", "Its runs, timed or not, include those on the perfect crystal, and any on an element, but not those behind its hull of competing phases."]}}